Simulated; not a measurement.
{"formula": "Zr3Co2CuAl3", "space_group": "P-62m", "property": "electric field gradients and quadrupole couplings", "method": {"name": "r²SCAN", "program": "our DFT code", "known_error": "In our tests on 74 crystals, none a known magnet or with a U, 83 quadrupole couplings lay typically 10% from the measured ones, but small ones can be far off, and in four salts with nearly degenerate d orbitals Fe's Mössbauer splittings were mostly 1.6 to 3 times too large."}, "notes": ["The gradients are for atoms at rest. Vzz is the tensor's principal value of largest size. A coupling is the size of eQVzz/h, for the isotope's tabulated quadrupole moment Q (Stone, IAEA, INDC(NDS)-0833, 2021).", "The gradients are those of the magnetic state, whose order, uneven filling of the orbitals or slight distortion can give a site a gradient or an asymmetry that the structure's symmetry forbids. Where it makes a site's atoms differ, the largest is given. An NQR line leaves out the hyperfine field of that order, which would split it.", "The remaining notes are on the crystal's structure and ground state.", "r²SCAN can give a metal moments that are too large, or that the real one lacks, and can choose the wrong order."], "caution": "Some of these results are doubtful; see the notes after them.", "structure": {"cell": {"a": 7.062, "c": 3.348}, "sites": [["Zr", "3f", 0.4072, 0, 0], ["Co", "2d", "1/3", "2/3", 0.5], ["Cu", "1a", 0, 0, 0], ["Al", "3g", 0.7426, 0, 0.5]], "relaxed_in": "r²SCAN", "starting_structure": "a calculated one from the Open Quantum Materials Database"}, "values": {"sites": {"Zr": {"Vzz_1e21_V_per_m2": 6.16, "asymmetry": 0.32, "isotope": "91Zr", "quadrupole_coupling_size_MHz": 26.2, "highest_NQR_line_MHz": 7.71}, "Co": {"Vzz_1e21_V_per_m2": 8.48, "asymmetry": 0.0, "isotope": "59Co", "quadrupole_coupling_size_MHz": 86.1, "highest_NQR_line_MHz": 18.5}, "Cu": {"Vzz_1e21_V_per_m2": 4.09, "asymmetry": 0.0, "Vzz_axis": "along c", "isotope": "63Cu", "quadrupole_coupling_size_MHz": 21.8, "highest_NQR_line_MHz": 10.9}, "Al": {"Vzz_1e21_V_per_m2": 1.56, "asymmetry": 0.69, "isotope": "27Al", "quadrupole_coupling_size_MHz": 5.54, "highest_NQR_line_MHz": 1.54}}}, "ground_state": {"method": "r²SCAN", "program": "our DFT code", "energy_above_hull_meV_per_atom": 0, "magnetic_order": "antiferromagnetic"}, "repeats": [{"of": "a calculation of field gradients", "report": ["Electric field gradients at Cu, by VASP in r²SCAN, for the crystal at rest. Vzz is the tensor's principal value of largest size, in 10²¹ V/m², and η its asymmetry. C_Q is the size of eQVzz/h, for ⁶³Cu, which has spin 3/2 and Q = −220 mb. Every atom is held where it was in our DFT code's calculation of the field gradients.", "Cu: Vzz = +3.93 along c and η = 0, so ⁶³Cu has C_Q = 20.9 MHz and its NQR line at 10.4 MHz.", "Vzz at other sites: Zr +6.24, Co +8.20, Al +1.52.", "In our tests in r²SCAN, gradients of over 10²¹ V/m² differed between the two codes by 2.5% in the median, and by 14% or more at one site in ten.", "The number of sites follows from the structure, which the repeat holds, so it isn't checked."]}], "notes_on_the_results": {"notes": ["By Löwdin's projections, Cu's d orbitals hold 9.67 electrons, and dxy + dx²−y² − (dxz + dyz)/2 − dz² is −0.01, with z along the axis of Vzz. These counts move charge from anions to cations, so they compare only between sites with like neighbours, and to about 0.03 electron. A positive imbalance makes Vzz more positive, but uneven p orbitals, which aren't counted, often outweigh it.", "At Zr, Co and Al, a coarser mesh of k-points may change the gradient by up to a quarter, or by 0.04 × 10²¹ V/m² where it is small."]}, "run_times": {"this_property": ["Our DFT code, r²SCAN single point with electric field gradients, 2 runs (9 atoms, spin-polarised): 64 s (1,539 k-points) and 2.2 min (3,456 k-points) on 16 vCPUs (AMD EPYC).", "Our DFT code, r²SCAN single point (9 atoms, 735 k-points, spin-polarised): 47 s on 16 vCPUs (AMD EPYC).", "Together these used 65 vCPU-minutes."]}}